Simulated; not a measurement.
{"formula": "LuMnO3", "space_group": "P6_3cm", "property": "relaxed structure and ground state", "method": {"name": "B3LYP", "program": "dft", "in_general": "The crystal is relaxed with density functional theory in a plane-wave PAW code, using B3LYP, a hybrid functional that was fitted to molecules, with a fifth of exact exchange, with spin. DFT starts from a learned potential's guess (PET-MAD or PET-OMat) where that lies near the starting structure, and from the starting structure too where the guess goes far. A few collinear magnetic orders are tried wherever a moment survives, and the relaxation keeps the starting symmetry unless such an order lowers it. All this is at 0 K, for perfectly ordered crystals, without zero-point energy, spin–orbit coupling, a Hubbard U or long-range dispersion forces. Here r²SCAN relaxes each crystal first and searches its magnetic orders. B3LYP then relaxes it again on a coarser k-mesh, and its energy is corrected to the usual mesh by the change that r²SCAN shows between the two. In HSE06, where we tested it, that leaves an error of about 2 meV per atom in an insulator, and up to 20 in a metal. Where both functionals give a crystal no moments and a gap of over 0.15 eV, and r²SCAN shows that the coarser mesh displaces its structure, that is corrected in the same way."}, "values": {"volume_Å3_per_atom": 12.24, "density_g_per_cm3": 7.54, "formation_energy_eV_per_atom": -3.038, "band_gap_eV": 2.92, "least_direct_gap_eV": 2.92, "magnetic_order": "ferrimagnetic", "net_spin_moment_μB_per_formula_unit": 1.33, "largest_atomic_spin_moment_μB": 3.22}, "structure": {"cell": {"a": 6.09, "c": 11.432}, "sites": [["Lu", "2a", 0, 0, 0], ["Lu", "4b", "1/3", "2/3", 0.0446], ["Mn", "6c", 0.3337, 0, 0.2753], ["O", "2a", 0, 0, 0.3007], ["O", "4b", "1/3", "2/3", 0.2543], ["O", "6c", 0.3057, 0, 0.1115], ["O", "6c", 0.3609, 0, 0.4386]], "relaxed_in": "B3LYP", "starting_structure": "a measured one from the Crystallography Open Database", "before_relaxation": {"space_group": "P6_3cm", "cell": {"a": 6.038, "c": 11.361}, "sites": [["Lu", "2a", 0, 0, 0], ["Lu", "4b", "1/3", "2/3", 0.0436], ["Mn", "6c", 0.3355, 0, 0.2747], ["O", "2a", 0, 0, 0.3024], ["O", "4b", "1/3", "2/3", 0.2549], ["O", "6c", 0.307, 0, 0.1097], ["O", "6c", 0.3614, 0, 0.4377]]}}, "measured": ["Measured at 293 K: a = 6.038 Å and c = 11.361 Å (Acta Crystallographica E, 2001; COD 2200582). The relaxed volume is 2.4% larger. In the measured cell, the relaxed fractional coordinates put every atom within 0.03 Å of its measured place."], "notes_on_the_results": {"notes": ["Relaxed LuMnO₃: space group P6_3cm, 30 atoms in the primitive cell, 12.24 Å³ per atom, 7.54 g/cm³", "Neighbours: Lu1 and Lu2 have 7 O at 2.25 to 2.40 Å. Mn has 5 O at 1.87 to 2.05 Å [MnO₅ trigonal bipyramid]. O1 and O2 have 3 Mn at 2.04 to 2.05 Å and 1 Lu at 2.28 to 2.40 Å. O3 and O4 have 1 Mn at 1.87 to 1.88 Å and 3 Lu at 2.25 to 2.31 Å. The shortest Lu–Mn distance is 3.28 Å, Mn–Mn 3.51 Å and Lu–Lu 3.52 Å.", "Formation energy: −3.038 eV per atom, from hcp Lu (space group P6_3/mmc, ferromagnetic in the lowest state that our search found in B3LYP, unlike the real metal), antiferromagnetic δ-Mn (space group Im-3m, not its usual form) and O₂ molecules.", "Magnetism: undecided, since the lowest states are too close to rank with confidence. One has opposed spins and no net moment, and the results here are for another, which is ferrimagnetic, with a net moment of 1.33 μB per formula unit (μ₀M = 0.254 T). That doubt is from r²SCAN's search. Spins are opposed in 2/3 of the Mn–Mn pairs at 3.52 Å. The moments within atomic spheres, whose radii are about 0.4 of each atom's shortest bond and so grow with it, are Mn 3.22 and −3.17; O2 0.03 μB. r²SCAN searched the magnetic orders from 13 collinear starts, and its best with opposed spins was then relaxed in B3LYP, as were parallel spins. In B3LYP it lies 60 meV per Mn below them. In r²SCAN itself, the best order with opposed spins lies 58 meV per Mn below parallel spins. The parallel state has little or no gap there.", "r²SCAN had relaxed the crystal to 11.86 Å³ per atom.", "Band gap (B3LYP): 2.92 eV, direct, at Γ. Both edges belong to the majority spin. On this structure r²SCAN's gap is 0.99 eV, and direct."], "on_the_method": {"caveats": ["Its ground state is ferrimagnetic by opposed spins, unequal in size or number, on sites that are all alike in the starting structure."]}}, "run_times": {"this_calculation": ["r²SCAN single point, 3 runs (30 atoms, spin-polarised): from 27 s (32 k-points) to 56 s (18 k-points) on 4 vCPUs (AMD EPYC), summing to 2.2 min.", "r²SCAN single point, 23 runs (spin-polarised): from 14 s (30 atoms, 75 k-points, light settings) to 3.8 min (60 atoms, 72 k-points) on 16 vCPUs, summing to 23 min.", "r²SCAN relaxation, 4 runs (spin-polarised): from 30 s (30 atoms, 32 k-points, 5 steps) to 76 s (30 atoms, 75 k-points, 5 steps) on 16 vCPUs, summing to 3.8 min.", "B3LYP single point, 2 runs (30 atoms, 18 k-points, spin-polarised): 62 to 68 s each on 32 vCPUs.", "B3LYP single point (30 atoms, 24 k-points, spin-polarised): 77 s on 16 vCPUs (AMD EPYC).", "PBEsol+U single point, 4 runs (30 atoms, spin-polarised): from 20 s (12 k-points) to 34 s (18 k-points) on 4 vCPUs (AMD EPYC), summing to 1.7 min.", "PBEsol+U search for the lowest filling of the orbitals, 2 runs (30 atoms, spin-polarised, light settings): 40 s (12 k-points) and 74 s (18 k-points) on 4 vCPUs (AMD EPYC).", "B3LYP single point, 2 runs (30 atoms, 18 k-points, spin-polarised): 3.1 to 4.8 min each on 32 vCPUs.", "B3LYP relaxation, 2 runs (30 atoms, 18 k-points, spin-polarised, 6 steps): 2.6 to 2.8 min each on 32 vCPUs.", "r²SCAN single point with band energies, 2 runs (30 atoms, 108 k-points, spin-polarised): 44 s (bands at 4 k-points) and 59 s (bands at 76 k-points) on 16 vCPUs (AMD EPYC).", "Together these used 17 vCPU-hours."]}}